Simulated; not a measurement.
{"formula": "Cu2Mg7O9", "space_group": "P-1", "property": "surface energy and band edges", "of": {"face": "(0 2 3)", "termination": "Cu2Mg7O9, with Cu2Mg7O9 at 2.07 Å beneath it as cut"}, "method": {"name": "r²SCAN on a slab, with HSE06 for the band edges that are marked so", "program": "dft", "known_error": "Magnets with a gap are untested, and on ten faces of other crystals ionisation energies were on average 0.8 eV too low in r²SCAN and 0.4 eV off in HSE06, and up to 1.7 and 1.1 too low."}, "notes": ["The slab was started in the crystal's magnetic order, and no other was tried at the face.", "The band edges are the crystal's own, and leave out the face's states in the gap.", "The moments are sizes, for each element's outermost atoms, however deep those lie. Each is within a sphere whose radius is about 0.4 of its atom's shortest bond, so a change in that bond at the face changes the value by that alone.", "The cut breaks 17.2 Mg–O (2.06 to 2.12 Å) and 4.9 Cu–O (2.06 to 2.07 Å) bonds per nm², for the two new faces together.", "The slab's atoms weren't shaken in DFT, so any distortion that orders the orbitals at the face may have been missed. In our tests with a U on six faces whose ions have a choice of orbitals, shaking lowered two surface energies, by 12 and 23%.", "The slab is bare and stoichiometric. A learned potential (PET-OMat) chose its cut and starting positions, from which r²SCAN relaxed it, with its middle held. A reconstruction may have been missed.", "The remaining notes are on the crystal's structure and ground state.", "r²SCAN can choose the wrong magnetic order, or give one to a crystal that really has none."], "caution": "The crystal's structure or ground state is in some doubt; see the notes after the results.", "values": {"surface_energy_J_per_m2": 1.06, "ionisation_energy_eV": 4.1, "electron_affinity_eV": 3.01, "ionisation_energy_hse06_eV": 5.41, "electron_affinity_hse06_eV": 1.81, "gap_at_face_eV": 0.43, "empty_surface_states_below_conduction_bottom_eV": 0.67, "tensile_surface_stress_averaged_over_directions_N_per_m": 4.7, "outer_atoms_move_out_from_slab_middle_A": {"Mg": -0.02, "O": 0.05, "Cu": 0.11}, "moment_within_spheres_of_topmost_atoms_μB": {"Cu": 0.64}, "their_moment_within_spheres_in_the_crystal_μB": {"Cu": 0.63}}, "structure": {"cell": {"a": 3.015, "b": 7.309, "c": 7.769, "alpha": 90.78, "beta": 98.83, "gamma": 93.35}, "sites": [["Cu", "2i", 0.1089, 0.6661, 0.2222], ["Mg", "1a", 0, 0, 0], ["Mg", "2i", 0.2341, 0.3334, 0.4474], ["Mg", "2i", 0.337, 0.0022, 0.6701], ["Mg", "2i", 0.4321, 0.6674, 0.8875], ["O", "1c", 0, 0.5, 0], ["O", "2i", 0.122, 0.1654, 0.2243], ["O", "2i", 0.2166, 0.8338, 0.442], ["O", "2i", 0.2824, 0.5081, 0.6632], ["O", "2i", 0.4987, 0.838, 0.1052]], "relaxed_in": "r²SCAN", "starting_structure": "a calculated one from the Alexandria database", "slab": {"atoms": 288, "thickness_A": 16.6, "surface_cell": {"a": 6.03, "b": 27.05, "gamma": 87.7}}}, "ground_state": {"method": "r²SCAN", "program": "dft", "energy_above_hull_meV_per_atom": 47, "magnetic_order": "antiferromagnetic"}, "notes_on_the_results": {"notes": ["The remaining notes are on the crystal's structure and ground state.", "The crystal's relaxation began in space group C2/m with 18 atoms in the primitive cell, and didn't keep that symmetry.", "Against the structure on which the magnetic orders were first compared, the lowest one's relaxation strains the crystal by up to 4.7% and shifts atoms by up to 0.16 Å.", "Without a U, the gap in r²SCAN of a compound with moments on an open d shell can be several times too narrow."]}, "run_times": {"this_property": ["The learned potential PET-OMat, first guess at the structure, which DFT may not use (36 atoms): 14 s on 4 vCPUs (AMD EPYC).", "The learned potential PET-OMat, screening and relaxations of candidate slabs, 6 runs: from 14 s (at most 96 atoms) to 10 min (at most 200 atoms, 15 faces) on 16 vCPUs (AMD EPYC), summing to 17 min.", "r²SCAN relaxation in a fixed cell, 6 runs (spin-polarised, cell with vacuum): from 1.9 min (108 atoms, 4 k-points, 5 steps) to 15 min (180 atoms, 9 k-points, 4 steps) on 16 vCPUs, summing to 34 min.", "r²SCAN single point, 12 runs (spin-polarised): from 39 s (36 atoms, 66 k-points) to 27 min (288 atoms, 10 k-points, cell with vacuum) on 16 vCPUs, summing to 69 min.", "r²SCAN single point with band energies, 3 runs (spin-polarised, cell with vacuum): from 14 min (180 atoms, 12 k-points, bands at 14 k-points) to 27 min (288 atoms, 6 k-points, bands at 14 k-points) on 16 vCPUs, summing to 56 min.", "r²SCAN single point with band energies (18 atoms, 48 k-points, bands at 1 k-point, spin-polarised): 14 s on 4 vCPUs (AMD EPYC).", "HSE06 single point with band energies (18 atoms, 48 k-points, bands at 4 k-points, spin-polarised): 79 s on 16 vCPUs (AMD EPYC).", "HSE06 single point, 2 runs (spin-polarised, cell with vacuum): 4.3 min (108 atoms, 4 k-points) and 6.7 min (180 atoms, 2 k-points) on 16 vCPUs (AMD EPYC).", "HSE06 single point (180 atoms, 3 k-points, spin-polarised, cell with vacuum): 7.4 min on 32 vCPUs (AMD EPYC).", "Together these used 54 vCPU-hours.", "These runs were for 3 cuts of its faces together."]}}